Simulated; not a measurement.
{"formula": "CeMgPt", "space_group": "P-62m", "property": "surface energy and work function", "of": {"face": "(1 0 -1 1)", "terminations": ["half a plane of Ce, with Mg at 0.29 Å beneath it as cut", "half a plane of Ce, with Mg at 0.53 Å beneath it as cut"]}, "method": {"name": "r²SCAN on a slab", "program": "dft", "known_error": "In our r²SCAN tests on four faces of Fe and Ni, work functions were 0.25 to 1.0 eV too low, and Fe's mean surface energy matched measurement; other magnets' are untested."}, "notes": ["The slab was started in the crystal's magnetic order, and no other was tried at the face.", "Its f electrons can settle in other orbitals than the crystal's, which isn't checked directly. In our tests that moved a metal's surface energy by about 0.1 J/m², and made an oxide's far too high.", "The surface stress is rough: in our test on one face of a metal, it went from 0.8 to 1.9 N/m with the mesh and the thickness.", "The moments are sizes, for each element's outermost atoms, however deep those lie. Each is within a sphere whose radius is about 0.4 of its atom's shortest bond, so a change in that bond at the face changes the value by that alone.", "The cut leaves half of one plane on each side, and a face that ends in a whole plane can have very different values.", "The slab's two sides differ, so its energy and stress are their means, and any pair of numbers is in the order of the terminations.", "The slab is bare and stoichiometric. A learned potential (PET-OMat) chose its cut and starting positions, from which r²SCAN relaxed it, with its middle held. A reconstruction may have been missed, and no other thickness was tried.", "The values leave out spin–orbit coupling.", "The remaining notes are on the crystal's structure and ground state.", "r²SCAN leaves the 4f electron of trivalent Ce at the Fermi level, which can make an insulator a metal. A partly filled 4f shell has several states in r²SCAN, and a calculation can end in one that is up to 0.1 eV per atom above the lowest.", "r²SCAN can give a metal moments that are too large, or that the real one lacks, and can choose the wrong order."], "caution": "Some of these results are doubtful; see the notes after them.", "values": {"mean_surface_energy_J_per_m2": 1.16, "work_function_eV": [2.88, 3.14], "mean_tensile_surface_stress_averaged_over_directions_N_per_m": 1.1, "outer_atoms_move_out_from_slab_middle_A": [{"Ce": -0.24}, {"Ce": -0.16}], "moment_within_spheres_of_topmost_atoms_μB": [{"Ce": 1.15}, {"Ce": 1.09}], "their_moment_within_spheres_in_the_crystal_μB": [{"Ce": 1.0}, {"Ce": 1.0}]}, "structure": {"cell": {"a": 7.594, "c": 4.099}, "sites": [["Ce", "3f", 0.4158, 0, 0], ["Mg", "3g", 0.7637, 0, 0.5], ["Pt", "1a", 0, 0, 0], ["Pt", "2d", "1/3", "2/3", 0.5]], "relaxed_in": "r²SCAN", "starting_structure": "a measured one from the Crystallography Open Database", "slab": {"atoms": 54, "thickness_A": 10.4, "surface_cell": {"a": 8.63, "b": 13.78, "gamma": 81.9}}}, "ground_state": {"method": "r²SCAN", "program": "dft", "energy_above_hull_meV_per_atom": 0, "magnetic_order": "ferromagnetic", "kind_of_order_is_decided_in_this_method": false}, "notes_on_the_results": {"notes": ["Those differ slightly, which adds to the error of any difference between the runs, and can by itself fail a check.", "Relaxing forms new Mg–Pt bonds of 2.84 Å in place of severed ones.", "It moves Mg atoms by up to 2.8 Å, so the values are of a face that has rearranged, and may no longer end as it was cut.", "The cut breaks 15.3 Ce–Mg (3.34 to 3.42 Å), 11.0 Ce–Pt (3.07 to 3.16 Å), 6.8 Mg–Pt (2.72 to 2.97 Å), 5.1 Ce–Ce (3.95 to 3.96 Å) and 3.4 Mg–Mg (3.11 Å) bonds per nm², for the two new faces together.", "Another cut of this face gives 1.11 J/m², as the mean of its two sides.", "The remaining notes are on the crystal's structure and ground state.", "The magnetic order is undecided, since the lowest states are too close to rank with confidence."]}, "run_times": {"this_property": ["The learned potential PET-OMat, first guess at the structure, which DFT may not use (18 atoms): 11 s on 4 vCPUs (AMD EPYC).", "The learned potential PET-OMat, screening and relaxations of candidate slabs, 3 runs (at most 96 atoms): from 26 s (1 face) to 4.9 min (9 faces) on 16 vCPUs, summing to 7.4 min.", "r²SCAN relaxation in a fixed cell, 2 runs (54 atoms, 15 k-points, spin-polarised, cell with vacuum): 29 min (12 steps) and 36 min (13 steps) on 16 vCPUs (AMD EPYC).", "r²SCAN single point, 3 runs (spin-polarised): from 14 min (18 atoms, 532 k-points) to 77 min (54 atoms, 40 k-points, cell with vacuum) on 16 vCPUs (AMD EPYC), summing to 1.9 h.", "r²SCAN single point (54 atoms, 28 k-points, spin-polarised, cell with vacuum): 12 min on 32 vCPUs (AMD EPYC).", "r²SCAN relaxation in a fixed cell, with its SCF unconverged, 2 runs (spin-polarised, cell with vacuum): 8.5 min (18 atoms, 45 k-points) and 78 min (54 atoms, 15 k-points) on 16 vCPUs (AMD EPYC).", "r²SCAN relaxation in a fixed cell, 2 runs (spin-polarised, cell with vacuum): 39 min (18 atoms, 45 k-points, 7 steps) and 8.0 h (54 atoms, 15 k-points, 6 steps) on 32 vCPUs (AMD EPYC).", "r²SCAN single point, with its SCF unconverged, 3 runs (18 atoms, spin-polarised): from 22 min (112 k-points, cell with vacuum) to 52 min (640 k-points) on 16 vCPUs, summing to 1.9 h.", "r²SCAN single point, 3 runs (18 atoms, spin-polarised): from 47 min (560 k-points) to 93 min (640 k-points) on 32 vCPUs, summing to 3.2 h.", "Together these used 490 vCPU-hours.", "These runs were for 4 cuts of its faces together."]}}